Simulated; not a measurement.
{"series": "A molecule breaks one of a surface atom's bonds (the etchant: HF; the proton's relay: none; the atom's end groups: Br₂; the atom's bonds to the solid: 2; the earlier steps: 1 × Br₂; the kind of bond: one to the solid)", "what_changes": "the surface and its site", "about": "These values are gathered from the members' own records, and the series may have further members that aren't given here. A pair of members is compared in the methods that have both. The methods disagree on it if two put it in opposite orders, each by more than any stated margin, and it's otherwise too close to tell if one is within that margin. Signs are counted likewise. A percentage is null where the mean size is within the margin. Agreement between methods doesn't show that they're right.", "quantities": [{"quantity": "the barrier from the lowest earlier minimum on the surface to the saddle, in eV", "methods_and_checks": [{"for": ["Ge(100)-(2×1), with one Br on each dimer atom; site 1; (*Ge)₂GeBr₂; bond to *Ge (a back bond)"], "about": "Plane-wave PAW DFT on slabs in VASP 6.6.1, with no zero-point terms. A learned potential proposed the structures, r²SCAN+rVV10 converged them, and any other method is a single point on those. Where 17 saddles from the same search were set against experiments, mostly for small molecules on silicon and metals, r²SCAN+rVV10's energy from the gas was off by 0.38 eV on average (70% of their mean size), and too low in 16. Against seven measured activation energies of eliminations from silanes, halodisilanes and germanes in the gas, r²SCAN+rVV10 with zero-point terms was off by 0.18 eV on average (8%), and missed our mark on the changes between like reactions (0.28 eV off, or about 100% of their mean size). On those molecules ωB97M-V (7%) and CCSD(T) (5%) met our marks. The highest step of one atom's removal didn't predict the measured activation energies of eight whole etches of Si and SiO₂, and missed our mark. Three of those, all by halogens or their atoms, had a stage for which no path to a stable product was found, and the other five were off by 0.8 eV on average (about 80%). These checks, and any counts of repeated searches, are from calculations in our DFT code, another code. The quickest 26 of 28 steps that were searched afresh in both codes had the same sort of outcome, though in one a search found only a part of the path. Their r²SCAN+rVV10 barriers and other energies differed by a mean 0.018 eV (under 2%), and by at most 0.05 eV but for two reaction energies (0.13 and 0.28 eV), whose searches probably found different products. The other 2 weren't compared. RPBE has no dispersion term, so can put a state that dispersion binds, as it does a large adsorbed molecule, far too high. The methods' agreement is therefore also counted without it. A value “on a cluster” is a hybrid's on the slab, corrected to the named method on a cluster that is cut from it, and so isn't independent of that hybrid's."}, {"for": ["Si(100)-(2×1), with one Br on each dimer atom; site 1; (*Si)₂SiBr₂; bond to *Si (a back bond)"], "about": "Plane-wave PAW DFT on slabs in VASP 6.6.1, with no zero-point terms. A learned potential proposed the structures, r²SCAN+rVV10 converged them, and any other method is a single point on those. Where 17 saddles from the same search were set against experiments, mostly for small molecules on silicon and metals, r²SCAN+rVV10's energy from the gas was off by 0.38 eV on average (70% of their mean size), and too low in 16. Against seven measured activation energies of eliminations from silanes, halodisilanes and germanes in the gas, r²SCAN+rVV10 with zero-point terms was off by 0.18 eV on average (8%), and missed our mark on the changes between like reactions (0.28 eV off, or about 100% of their mean size). On those molecules ωB97M-V (7%) and CCSD(T) (5%) met our marks. The highest step of one atom's removal didn't predict the measured activation energies of eight whole etches of Si and SiO₂, and missed our mark. Three of those, all by halogens or their atoms, had a stage for which no path to a stable product was found, and the other five were off by 0.8 eV on average (about 80%). These checks, and any counts of repeated searches, are from calculations in our DFT code, another code. The quickest 26 of 28 steps that were searched afresh in both codes had the same sort of outcome, though in one a search found only a part of the path. Their r²SCAN+rVV10 barriers and other energies differed by a mean 0.018 eV (under 2%), and by at most 0.05 eV but for two reaction energies (0.13 and 0.28 eV), whose searches probably found different products. The other 2 weren't compared. RPBE has no dispersion term, so can put a state that dispersion binds, as it does a large adsorbed molecule, far too high. The methods' agreement is therefore also counted without it."}], "members": [{"member": "Ge(100)-(2×1), with one Br on each dimer atom; site 1; (*Ge)₂GeBr₂; bond to *Ge (a back bond)", "note": "Its own record lists a doubt. One of its site's halogens bridges two atoms. Its path starts after some of the surface's atoms have changed their bonds, whose barrier wasn't calculated. Its layer is crowded, and the value includes that strain or its relief. DFT also followed a path whose top lies 0.22 eV lower. It was passed over for a side reaction or for its product, so there may be an easier way.", "r²SCAN+rVV10": 1.16, "HSE06-D3(BJ)": 1.26, "rev-vdW-DF2": 1.1, "RPBE": 1.15, "ωB97M-V on a cluster": 1.23}, {"member": "Si(100)-(2×1), with one Br on each dimer atom; site 1; (*Si)₂SiBr₂; bond to *Si (a back bond)", "note": "Its own record lists a doubt. One of its site's halogens bridges two atoms. Its layer is crowded, and the value includes that strain or its relief.", "r²SCAN+rVV10": 1.78, "HSE06-D3(BJ)": 1.94, "rev-vdW-DF2": 1.74, "RPBE": 2.09}], "agreement": {"margin": 0.03, "all methods but RPBE and ωB97M-V on a cluster": {"on_each_member's_sign": {"agree": 2, "disagree": 0}, "on_each_pair's_order": {"agree": 1, "disagree": 0}}, "all methods": {"on_each_member's_sign": {"agree": 2, "disagree": 0}, "on_each_pair's_order": {"agree": 1, "disagree": 0}}, "HSE06-D3(BJ) against r²SCAN+rVV10": {"on_each_member's_sign": {"agree": 2, "disagree": 0}, "on_each_pair's_order": {"agree": 1, "disagree": 0}, "mean_difference": 0.13, "mean_absolute_difference_as_percent_of_the_mean_size": 8.8, "mean_absolute_difference_in_changes_between_members_as_percent_of_their_mean_size": 9.7}, "rev-vdW-DF2 against r²SCAN+rVV10": {"on_each_member's_sign": {"agree": 2, "disagree": 0}, "on_each_pair's_order": {"agree": 1, "disagree": 0}, "mean_difference": -0.05, "mean_absolute_difference_as_percent_of_the_mean_size": 3.4, "mean_absolute_difference_in_changes_between_members_as_percent_of_their_mean_size": 3.2}, "RPBE against r²SCAN+rVV10": {"on_each_member's_sign": {"agree": 2, "disagree": 0}, "on_each_pair's_order": {"agree": 1, "disagree": 0}, "mean_difference": 0.15, "mean_absolute_difference_as_percent_of_the_mean_size": 10.9, "mean_absolute_difference_in_changes_between_members_as_percent_of_their_mean_size": 51.6}}}, {"quantity": "the largest rise on the whole way from the reactants to the products, any desorption included, in eV", "methods_and_checks": [{"for": ["Ge(100)-(2×1), with one Br on each dimer atom; site 1; (*Ge)₂GeBr₂; bond to *Ge (a back bond)"], "about": "Plane-wave PAW DFT on slabs in VASP 6.6.1, with no zero-point terms. A learned potential proposed the structures, r²SCAN+rVV10 converged them, and any other method is a single point on those. Where 17 saddles from the same search were set against experiments, mostly for small molecules on silicon and metals, r²SCAN+rVV10's energy from the gas was off by 0.38 eV on average (70% of their mean size), and too low in 16. Against seven measured activation energies of eliminations from silanes, halodisilanes and germanes in the gas, r²SCAN+rVV10 with zero-point terms was off by 0.18 eV on average (8%), and missed our mark on the changes between like reactions (0.28 eV off, or about 100% of their mean size). On those molecules ωB97M-V (7%) and CCSD(T) (5%) met our marks. The highest step of one atom's removal didn't predict the measured activation energies of eight whole etches of Si and SiO₂, and missed our mark. Three of those, all by halogens or their atoms, had a stage for which no path to a stable product was found, and the other five were off by 0.8 eV on average (about 80%). These checks, and any counts of repeated searches, are from calculations in our DFT code, another code. The quickest 26 of 28 steps that were searched afresh in both codes had the same sort of outcome, though in one a search found only a part of the path. Their r²SCAN+rVV10 barriers and other energies differed by a mean 0.018 eV (under 2%), and by at most 0.05 eV but for two reaction energies (0.13 and 0.28 eV), whose searches probably found different products. The other 2 weren't compared. RPBE has no dispersion term, so can put a state that dispersion binds, as it does a large adsorbed molecule, far too high. The methods' agreement is therefore also counted without it. A value “on a cluster” is a hybrid's on the slab, corrected to the named method on a cluster that is cut from it, and so isn't independent of that hybrid's."}, {"for": ["Si(100)-(2×1), with one Br on each dimer atom; site 1; (*Si)₂SiBr₂; bond to *Si (a back bond)"], "about": "Plane-wave PAW DFT on slabs in VASP 6.6.1, with no zero-point terms. A learned potential proposed the structures, r²SCAN+rVV10 converged them, and any other method is a single point on those. Where 17 saddles from the same search were set against experiments, mostly for small molecules on silicon and metals, r²SCAN+rVV10's energy from the gas was off by 0.38 eV on average (70% of their mean size), and too low in 16. Against seven measured activation energies of eliminations from silanes, halodisilanes and germanes in the gas, r²SCAN+rVV10 with zero-point terms was off by 0.18 eV on average (8%), and missed our mark on the changes between like reactions (0.28 eV off, or about 100% of their mean size). On those molecules ωB97M-V (7%) and CCSD(T) (5%) met our marks. The highest step of one atom's removal didn't predict the measured activation energies of eight whole etches of Si and SiO₂, and missed our mark. Three of those, all by halogens or their atoms, had a stage for which no path to a stable product was found, and the other five were off by 0.8 eV on average (about 80%). These checks, and any counts of repeated searches, are from calculations in our DFT code, another code. The quickest 26 of 28 steps that were searched afresh in both codes had the same sort of outcome, though in one a search found only a part of the path. Their r²SCAN+rVV10 barriers and other energies differed by a mean 0.018 eV (under 2%), and by at most 0.05 eV but for two reaction energies (0.13 and 0.28 eV), whose searches probably found different products. The other 2 weren't compared. RPBE has no dispersion term, so can put a state that dispersion binds, as it does a large adsorbed molecule, far too high. The methods' agreement is therefore also counted without it."}], "members": [{"member": "Ge(100)-(2×1), with one Br on each dimer atom; site 1; (*Ge)₂GeBr₂; bond to *Ge (a back bond)", "note": "Its own record lists a doubt. One of its site's halogens bridges two atoms. Its path starts after some of the surface's atoms have changed their bonds, whose barrier wasn't calculated. Its layer is crowded, and the value includes that strain or its relief.", "r²SCAN+rVV10": 1.16, "HSE06-D3(BJ)": 1.26, "rev-vdW-DF2": 1.1, "RPBE": 1.46, "ωB97M-V on a cluster": 1.23}, {"member": "Si(100)-(2×1), with one Br on each dimer atom; site 1; (*Si)₂SiBr₂; bond to *Si (a back bond)", "note": "Its own record lists a doubt. One of its site's halogens bridges two atoms. Its layer is crowded, and the value includes that strain or its relief.", "r²SCAN+rVV10": 1.78, "HSE06-D3(BJ)": 1.94, "rev-vdW-DF2": 1.74, "RPBE": 2.09}], "agreement": {"margin": 0.03, "all methods but RPBE and ωB97M-V on a cluster": {"on_each_member's_sign": {"agree": 2, "disagree": 0}, "on_each_pair's_order": {"agree": 1, "disagree": 0}}, "all methods": {"on_each_member's_sign": {"agree": 2, "disagree": 0}, "on_each_pair's_order": {"agree": 1, "disagree": 0}}, "HSE06-D3(BJ) against r²SCAN+rVV10": {"on_each_member's_sign": {"agree": 2, "disagree": 0}, "on_each_pair's_order": {"agree": 1, "disagree": 0}, "mean_difference": 0.13, "mean_absolute_difference_as_percent_of_the_mean_size": 8.8, "mean_absolute_difference_in_changes_between_members_as_percent_of_their_mean_size": 9.7}, "rev-vdW-DF2 against r²SCAN+rVV10": {"on_each_member's_sign": {"agree": 2, "disagree": 0}, "on_each_pair's_order": {"agree": 1, "disagree": 0}, "mean_difference": -0.05, "mean_absolute_difference_as_percent_of_the_mean_size": 3.4, "mean_absolute_difference_in_changes_between_members_as_percent_of_their_mean_size": 3.2}, "RPBE against r²SCAN+rVV10": {"on_each_member's_sign": {"agree": 2, "disagree": 0}, "on_each_pair's_order": {"agree": 1, "disagree": 0}, "mean_difference": 0.305, "mean_absolute_difference_as_percent_of_the_mean_size": 20.7, "mean_absolute_difference_in_changes_between_members_as_percent_of_their_mean_size": 1.6}}}, {"quantity": "the saddle's energy from the gas, in eV", "methods_and_checks": [{"for": ["Ge(100)-(2×1), with one Br on each dimer atom; site 1; (*Ge)₂GeBr₂; bond to *Ge (a back bond)"], "about": "Plane-wave PAW DFT on slabs in VASP 6.6.1, with no zero-point terms. A learned potential proposed the structures, r²SCAN+rVV10 converged them, and any other method is a single point on those. Where 17 saddles from the same search were set against experiments, mostly for small molecules on silicon and metals, r²SCAN+rVV10's energy from the gas was off by 0.38 eV on average (70% of their mean size), and too low in 16. Against seven measured activation energies of eliminations from silanes, halodisilanes and germanes in the gas, r²SCAN+rVV10 with zero-point terms was off by 0.18 eV on average (8%), and missed our mark on the changes between like reactions (0.28 eV off, or about 100% of their mean size). On those molecules ωB97M-V (7%) and CCSD(T) (5%) met our marks. The highest step of one atom's removal didn't predict the measured activation energies of eight whole etches of Si and SiO₂, and missed our mark. Three of those, all by halogens or their atoms, had a stage for which no path to a stable product was found, and the other five were off by 0.8 eV on average (about 80%). These checks, and any counts of repeated searches, are from calculations in our DFT code, another code. The quickest 26 of 28 steps that were searched afresh in both codes had the same sort of outcome, though in one a search found only a part of the path. Their r²SCAN+rVV10 barriers and other energies differed by a mean 0.018 eV (under 2%), and by at most 0.05 eV but for two reaction energies (0.13 and 0.28 eV), whose searches probably found different products. The other 2 weren't compared. RPBE has no dispersion term, so can put a state that dispersion binds, as it does a large adsorbed molecule, far too high. The methods' agreement is therefore also counted without it. A value “on a cluster” is a hybrid's on the slab, corrected to the named method on a cluster that is cut from it, and so isn't independent of that hybrid's."}, {"for": ["Si(100)-(2×1), with one Br on each dimer atom; site 1; (*Si)₂SiBr₂; bond to *Si (a back bond)"], "about": "Plane-wave PAW DFT on slabs in VASP 6.6.1, with no zero-point terms. A learned potential proposed the structures, r²SCAN+rVV10 converged them, and any other method is a single point on those. Where 17 saddles from the same search were set against experiments, mostly for small molecules on silicon and metals, r²SCAN+rVV10's energy from the gas was off by 0.38 eV on average (70% of their mean size), and too low in 16. Against seven measured activation energies of eliminations from silanes, halodisilanes and germanes in the gas, r²SCAN+rVV10 with zero-point terms was off by 0.18 eV on average (8%), and missed our mark on the changes between like reactions (0.28 eV off, or about 100% of their mean size). On those molecules ωB97M-V (7%) and CCSD(T) (5%) met our marks. The highest step of one atom's removal didn't predict the measured activation energies of eight whole etches of Si and SiO₂, and missed our mark. Three of those, all by halogens or their atoms, had a stage for which no path to a stable product was found, and the other five were off by 0.8 eV on average (about 80%). These checks, and any counts of repeated searches, are from calculations in our DFT code, another code. The quickest 26 of 28 steps that were searched afresh in both codes had the same sort of outcome, though in one a search found only a part of the path. Their r²SCAN+rVV10 barriers and other energies differed by a mean 0.018 eV (under 2%), and by at most 0.05 eV but for two reaction energies (0.13 and 0.28 eV), whose searches probably found different products. The other 2 weren't compared. RPBE has no dispersion term, so can put a state that dispersion binds, as it does a large adsorbed molecule, far too high. The methods' agreement is therefore also counted without it."}], "members": [{"member": "Ge(100)-(2×1), with one Br on each dimer atom; site 1; (*Ge)₂GeBr₂; bond to *Ge (a back bond)", "note": "Its own record lists a doubt. One of its site's halogens bridges two atoms. Its path starts after some of the surface's atoms have changed their bonds, whose barrier wasn't calculated. Its layer is crowded, and the value includes that strain or its relief.", "r²SCAN+rVV10": 0.86, "HSE06-D3(BJ)": 1.1, "rev-vdW-DF2": 0.96, "RPBE": 1.46, "ωB97M-V on a cluster": 1.08}, {"member": "Si(100)-(2×1), with one Br on each dimer atom; site 1; (*Si)₂SiBr₂; bond to *Si (a back bond)", "note": "Its own record lists a doubt. One of its site's halogens bridges two atoms. Its layer is crowded, and the value includes that strain or its relief.", "r²SCAN+rVV10": 1.52, "HSE06-D3(BJ)": 1.72, "rev-vdW-DF2": 1.51, "RPBE": 2.04}], "agreement": {"margin": 0.03, "all methods but RPBE and ωB97M-V on a cluster": {"on_each_member's_sign": {"agree": 2, "disagree": 0}, "on_each_pair's_order": {"agree": 1, "disagree": 0}}, "all methods": {"on_each_member's_sign": {"agree": 2, "disagree": 0}, "on_each_pair's_order": {"agree": 1, "disagree": 0}}, "HSE06-D3(BJ) against r²SCAN+rVV10": {"on_each_member's_sign": {"agree": 2, "disagree": 0}, "on_each_pair's_order": {"agree": 1, "disagree": 0}, "mean_difference": 0.22, "mean_absolute_difference_as_percent_of_the_mean_size": 18.5, "mean_absolute_difference_in_changes_between_members_as_percent_of_their_mean_size": 6.1}, "rev-vdW-DF2 against r²SCAN+rVV10": {"on_each_member's_sign": {"agree": 2, "disagree": 0}, "on_each_pair's_order": {"agree": 1, "disagree": 0}, "mean_difference": 0.045, "mean_absolute_difference_as_percent_of_the_mean_size": 4.6, "mean_absolute_difference_in_changes_between_members_as_percent_of_their_mean_size": 16.7}, "RPBE against r²SCAN+rVV10": {"on_each_member's_sign": {"agree": 2, "disagree": 0}, "on_each_pair's_order": {"agree": 1, "disagree": 0}, "mean_difference": 0.56, "mean_absolute_difference_as_percent_of_the_mean_size": 47.1, "mean_absolute_difference_in_changes_between_members_as_percent_of_their_mean_size": 12.1}}}, {"quantity": "the adsorption energy, in eV", "methods_and_checks": [{"for": ["Ge(100)-(2×1), with one Br on each dimer atom; site 1; (*Ge)₂GeBr₂; bond to *Ge (a back bond)"], "about": "Plane-wave PAW DFT on slabs in VASP 6.6.1, with no zero-point terms. A learned potential proposed the structures, r²SCAN+rVV10 converged them, and any other method is a single point on those. Where 17 saddles from the same search were set against experiments, mostly for small molecules on silicon and metals, r²SCAN+rVV10's energy from the gas was off by 0.38 eV on average (70% of their mean size), and too low in 16. Against seven measured activation energies of eliminations from silanes, halodisilanes and germanes in the gas, r²SCAN+rVV10 with zero-point terms was off by 0.18 eV on average (8%), and missed our mark on the changes between like reactions (0.28 eV off, or about 100% of their mean size). On those molecules ωB97M-V (7%) and CCSD(T) (5%) met our marks. The highest step of one atom's removal didn't predict the measured activation energies of eight whole etches of Si and SiO₂, and missed our mark. Three of those, all by halogens or their atoms, had a stage for which no path to a stable product was found, and the other five were off by 0.8 eV on average (about 80%). These checks, and any counts of repeated searches, are from calculations in our DFT code, another code. The quickest 26 of 28 steps that were searched afresh in both codes had the same sort of outcome, though in one a search found only a part of the path. Their r²SCAN+rVV10 barriers and other energies differed by a mean 0.018 eV (under 2%), and by at most 0.05 eV but for two reaction energies (0.13 and 0.28 eV), whose searches probably found different products. The other 2 weren't compared. RPBE has no dispersion term, so can put a state that dispersion binds, as it does a large adsorbed molecule, far too high. The methods' agreement is therefore also counted without it. A value “on a cluster” is a hybrid's on the slab, corrected to the named method on a cluster that is cut from it, and so isn't independent of that hybrid's."}, {"for": ["Si(100)-(2×1), with one Br on each dimer atom; site 1; (*Si)₂SiBr₂; bond to *Si (a back bond)"], "about": "Plane-wave PAW DFT on slabs in VASP 6.6.1, with no zero-point terms. A learned potential proposed the structures, r²SCAN+rVV10 converged them, and any other method is a single point on those. Where 17 saddles from the same search were set against experiments, mostly for small molecules on silicon and metals, r²SCAN+rVV10's energy from the gas was off by 0.38 eV on average (70% of their mean size), and too low in 16. Against seven measured activation energies of eliminations from silanes, halodisilanes and germanes in the gas, r²SCAN+rVV10 with zero-point terms was off by 0.18 eV on average (8%), and missed our mark on the changes between like reactions (0.28 eV off, or about 100% of their mean size). On those molecules ωB97M-V (7%) and CCSD(T) (5%) met our marks. The highest step of one atom's removal didn't predict the measured activation energies of eight whole etches of Si and SiO₂, and missed our mark. Three of those, all by halogens or their atoms, had a stage for which no path to a stable product was found, and the other five were off by 0.8 eV on average (about 80%). These checks, and any counts of repeated searches, are from calculations in our DFT code, another code. The quickest 26 of 28 steps that were searched afresh in both codes had the same sort of outcome, though in one a search found only a part of the path. Their r²SCAN+rVV10 barriers and other energies differed by a mean 0.018 eV (under 2%), and by at most 0.05 eV but for two reaction energies (0.13 and 0.28 eV), whose searches probably found different products. The other 2 weren't compared. RPBE has no dispersion term, so can put a state that dispersion binds, as it does a large adsorbed molecule, far too high. The methods' agreement is therefore also counted without it."}], "members": [{"member": "Ge(100)-(2×1), with one Br on each dimer atom; site 1; (*Ge)₂GeBr₂; bond to *Ge (a back bond)", "note": "Its own record lists a doubt. One of its site's halogens bridges two atoms. Its path starts after some of the surface's atoms have changed their bonds, whose barrier wasn't calculated. Its layer is crowded, and the value includes that strain or its relief.", "r²SCAN+rVV10": -0.3, "HSE06-D3(BJ)": -0.16, "rev-vdW-DF2": -0.15, "RPBE": 0.31, "ωB97M-V on a cluster": -0.15}, {"member": "Si(100)-(2×1), with one Br on each dimer atom; site 1; (*Si)₂SiBr₂; bond to *Si (a back bond)", "note": "Its own record lists a doubt. One of its site's halogens bridges two atoms. Its layer is crowded, and the value includes that strain or its relief.", "r²SCAN+rVV10": -0.27, "HSE06-D3(BJ)": -0.22, "rev-vdW-DF2": -0.23, "RPBE": -0.05}], "agreement": {"margin": 0.03, "all methods but RPBE and ωB97M-V on a cluster": {"on_each_member's_sign": {"agree": 2, "disagree": 0}, "on_each_pair's_order": {"agree": 0, "disagree": 0, "too_close_to_tell": 1}}, "all methods": {"on_each_member's_sign": {"agree": 1, "disagree": 1}, "on_each_pair's_order": {"agree": 0, "disagree": 0, "too_close_to_tell": 1}}, "HSE06-D3(BJ) against r²SCAN+rVV10": {"on_each_member's_sign": {"agree": 2, "disagree": 0}, "on_each_pair's_order": {"agree": 0, "disagree": 0, "too_close_to_tell": 1}, "mean_difference": 0.095, "mean_absolute_difference_as_percent_of_the_mean_size": 33.3, "mean_absolute_difference_in_changes_between_members_as_percent_of_their_mean_size": null}, "rev-vdW-DF2 against r²SCAN+rVV10": {"on_each_member's_sign": {"agree": 2, "disagree": 0}, "on_each_pair's_order": {"agree": 0, "disagree": 0, "too_close_to_tell": 1}, "mean_difference": 0.095, "mean_absolute_difference_as_percent_of_the_mean_size": 33.3, "mean_absolute_difference_in_changes_between_members_as_percent_of_their_mean_size": null}, "RPBE against r²SCAN+rVV10": {"on_each_member's_sign": {"agree": 1, "disagree": 1}, "on_each_pair's_order": {"agree": 0, "disagree": 0, "too_close_to_tell": 1}, "mean_difference": 0.415, "mean_absolute_difference_as_percent_of_the_mean_size": 145.6, "mean_absolute_difference_in_changes_between_members_as_percent_of_their_mean_size": null}}}, {"quantity": "the reaction energy, in eV", "methods_and_checks": [{"for": ["Ge(100)-(2×1), with one Br on each dimer atom; site 1; (*Ge)₂GeBr₂; bond to *Ge (a back bond)"], "about": "Plane-wave PAW DFT on slabs in VASP 6.6.1, with no zero-point terms. A learned potential proposed the structures, r²SCAN+rVV10 converged them, and any other method is a single point on those. Where 17 saddles from the same search were set against experiments, mostly for small molecules on silicon and metals, r²SCAN+rVV10's energy from the gas was off by 0.38 eV on average (70% of their mean size), and too low in 16. Against seven measured activation energies of eliminations from silanes, halodisilanes and germanes in the gas, r²SCAN+rVV10 with zero-point terms was off by 0.18 eV on average (8%), and missed our mark on the changes between like reactions (0.28 eV off, or about 100% of their mean size). On those molecules ωB97M-V (7%) and CCSD(T) (5%) met our marks. The highest step of one atom's removal didn't predict the measured activation energies of eight whole etches of Si and SiO₂, and missed our mark. Three of those, all by halogens or their atoms, had a stage for which no path to a stable product was found, and the other five were off by 0.8 eV on average (about 80%). These checks, and any counts of repeated searches, are from calculations in our DFT code, another code. The quickest 26 of 28 steps that were searched afresh in both codes had the same sort of outcome, though in one a search found only a part of the path. Their r²SCAN+rVV10 barriers and other energies differed by a mean 0.018 eV (under 2%), and by at most 0.05 eV but for two reaction energies (0.13 and 0.28 eV), whose searches probably found different products. The other 2 weren't compared. RPBE has no dispersion term, so can put a state that dispersion binds, as it does a large adsorbed molecule, far too high. The methods' agreement is therefore also counted without it. A value “on a cluster” is a hybrid's on the slab, corrected to the named method on a cluster that is cut from it, and so isn't independent of that hybrid's."}, {"for": ["Si(100)-(2×1), with one Br on each dimer atom; site 1; (*Si)₂SiBr₂; bond to *Si (a back bond)"], "about": "Plane-wave PAW DFT on slabs in VASP 6.6.1, with no zero-point terms. A learned potential proposed the structures, r²SCAN+rVV10 converged them, and any other method is a single point on those. Where 17 saddles from the same search were set against experiments, mostly for small molecules on silicon and metals, r²SCAN+rVV10's energy from the gas was off by 0.38 eV on average (70% of their mean size), and too low in 16. Against seven measured activation energies of eliminations from silanes, halodisilanes and germanes in the gas, r²SCAN+rVV10 with zero-point terms was off by 0.18 eV on average (8%), and missed our mark on the changes between like reactions (0.28 eV off, or about 100% of their mean size). On those molecules ωB97M-V (7%) and CCSD(T) (5%) met our marks. The highest step of one atom's removal didn't predict the measured activation energies of eight whole etches of Si and SiO₂, and missed our mark. Three of those, all by halogens or their atoms, had a stage for which no path to a stable product was found, and the other five were off by 0.8 eV on average (about 80%). These checks, and any counts of repeated searches, are from calculations in our DFT code, another code. The quickest 26 of 28 steps that were searched afresh in both codes had the same sort of outcome, though in one a search found only a part of the path. Their r²SCAN+rVV10 barriers and other energies differed by a mean 0.018 eV (under 2%), and by at most 0.05 eV but for two reaction energies (0.13 and 0.28 eV), whose searches probably found different products. The other 2 weren't compared. RPBE has no dispersion term, so can put a state that dispersion binds, as it does a large adsorbed molecule, far too high. The methods' agreement is therefore also counted without it."}], "members": [{"member": "Ge(100)-(2×1), with one Br on each dimer atom; site 1; (*Ge)₂GeBr₂; bond to *Ge (a back bond)", "note": "Its own record lists a doubt. One of its site's halogens bridges two atoms. Its path starts after some of the surface's atoms have changed their bonds, whose barrier wasn't calculated. Its layer is crowded, and the value includes that strain or its relief. It's to the lowest product found. The path's own is -0.70 eV in r²SCAN+rVV10. The lowest product also has Ge52–Br81 parted, which its energy includes. ", "r²SCAN+rVV10": -0.78, "HSE06-D3(BJ)": -0.54, "rev-vdW-DF2": -0.46, "RPBE": -0.19}, {"member": "Si(100)-(2×1), with one Br on each dimer atom; site 1; (*Si)₂SiBr₂; bond to *Si (a back bond)", "note": "Its own record lists a doubt. One of its site's halogens bridges two atoms. Its layer is crowded, and the value includes that strain or its relief. It's to the lowest product found, which is at another bond or site than the path. The path's own is -0.75 eV in r²SCAN+rVV10.", "r²SCAN+rVV10": -1.69, "HSE06-D3(BJ)": -1.41, "rev-vdW-DF2": -1.41, "RPBE": -0.97}], "agreement": {"margin": 0.03, "all methods but RPBE": {"on_each_member's_sign": {"agree": 2, "disagree": 0}, "on_each_pair's_order": {"agree": 1, "disagree": 0}}, "all methods": {"on_each_member's_sign": {"agree": 2, "disagree": 0}, "on_each_pair's_order": {"agree": 1, "disagree": 0}}, "HSE06-D3(BJ) against r²SCAN+rVV10": {"on_each_member's_sign": {"agree": 2, "disagree": 0}, "on_each_pair's_order": {"agree": 1, "disagree": 0}, "mean_difference": 0.26, "mean_absolute_difference_as_percent_of_the_mean_size": 21.1, "mean_absolute_difference_in_changes_between_members_as_percent_of_their_mean_size": 4.4}, "rev-vdW-DF2 against r²SCAN+rVV10": {"on_each_member's_sign": {"agree": 2, "disagree": 0}, "on_each_pair's_order": {"agree": 1, "disagree": 0}, "mean_difference": 0.3, "mean_absolute_difference_as_percent_of_the_mean_size": 24.3, "mean_absolute_difference_in_changes_between_members_as_percent_of_their_mean_size": 4.4}, "RPBE against r²SCAN+rVV10": {"on_each_member's_sign": {"agree": 2, "disagree": 0}, "on_each_pair's_order": {"agree": 1, "disagree": 0}, "mean_difference": 0.655, "mean_absolute_difference_as_percent_of_the_mean_size": 53.0, "mean_absolute_difference_in_changes_between_members_as_percent_of_their_mean_size": 14.3}}}]}